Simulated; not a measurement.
{"formula": "MnRu2As", "space_group": "Fm-3m", "property": "magnetocrystalline anisotropy and orbital moments", "method": {"name": "r²SCAN with spin–orbit coupling, in the projected form, by second variation, summed by tetrahedra", "program": "dft", "known_error": "On 20 ferromagnetic metals in our tests, given their measured structures and orders, it had the measured easy direction for 16 and the anisotropy constant within a factor of two for 10, but another order can reverse its sign. r²SCAN has no unique form for spins that can tilt. On 60 random magnets with small cells, in the DFT code but with smearing, older PAW data and coarser k-meshes, the spin–orbit part in its multicollinear form, which we trust less, differed from the projected form's by a median of 21%, and had the other sign for 6. In the projected form, second variation came within 10% of self-consistent runs for 56 of the 58 of those that had both."}, "notes": ["In the calculated order, spins are opposed in half of the Mn–Mn pairs at 4.25 Å and in all at 6.00 Å. The real crystal's pattern can be another.", "The anisotropy is for 0 K, and includes the dipolar energy. We haven't tested the orbital moments against measurements.", "The remaining notes are on the crystal's structure and ground state.", "r²SCAN can give a metal moments that are too large, or that the real one lacks, and can choose the wrong order."], "caution": "The crystal's structure or ground state is in some doubt; see the notes after the results.", "values": {"anisotropy_constant_MJ_per_m3": -0.0003, "anisotropy_energy_meV_per_magnetic_atom": -0.0001, "easy_plane_at_right_angles_to": "[1 1 −1]", "direction_is_clear_of_the_k_point_error": false, "orbital_moments_μB": {"spins along [1 1 −1]": {"Mn": 0.025, "Ru": -0.011}, "spins along [1 −1 0]": {"Mn": 0.027, "Ru": 0.0}}}, "structure": {"cell": {"a": 6.004}, "sites": [["Mn", "4a", 0, 0, 0], ["Ru", "8c", 0.25, 0.25, 0.25], ["As", "4b", 0.5, 0.5, 0.5]], "relaxed_in": "r²SCAN", "starting_structure": "a calculated one from the Alexandria database"}, "ground_state": {"method": "r²SCAN", "program": "dft", "energy_above_hull_meV_per_atom": 74, "magnetic_order": "antiferromagnetic", "kind_of_order_is_decided_in_this_method": false}, "notes_on_the_results": {"notes": ["Spin–orbit coupling is added to the collinear state by second variation. In r²SCAN the spin moments within atomic spheres are Mn ±3.65, Ru ±0.17 μB.", "The spins come out lying in the plane at right angles to [1 1 −1]. Along [1 1 −1] they cost 0.0001 meV per magnetic atom more, so K = −0.0003 MJ/m³, to within about 0.0188 from the k-points and how they are summed. K is too near its error, so which direction is easier isn't settled. The order has less symmetry than the crystal, and this is for the domain whose spins are reversed by the shortest step along [110] and kept by that along [011].", "In meV per magnetic atom, the energy along [1 −1 0] less that along [1 1 −1] is made of +0.102 from spin–orbit coupling in second variation with smearing, −0.003 from removing the smearing and −0.100 from the dipolar fields between the atoms (without a sample's shape). Half the change in each element's spin–orbit energy is Mn −0.013, Ru +0.120, As +0.009. That splits what two elements cause together equally between them, and would add up to the first part if second order were exact.", "Orbital moments are means over a site's atoms, projected on orthogonalised (Löwdin) atomic orbitals, in second variation, and positive where parallel to the atom's spin.", "The dipolar part is summed over the spin density of the run without spin–orbit coupling. It leaves out each atom's field on itself, taking an atom to be all the points that lie nearest to it.", "In its projected form, r²SCAN sees the spin density only along the direction that is being tested, so a tilt of the spins away from that direction has no exchange field.", "The finest k-mesh has 10,584 points. The directions' energies are summed on it by tetrahedra, which have no smearing but converge more slowly with the k-mesh. The density, the spin and orbital moments and the elements' shares have a Gaussian smearing of 0.1 eV. The PAW data and the cutoff, of 528 eV, are the defaults of the DFT code.", "The remaining notes are on the crystal's structure and ground state.", "The magnetic order is undecided, since the lowest states are too close to rank with confidence.", "In its magnetic order, a distortion strains the crystal by up to 0.6% and shifts atoms by up to 0.03 Å, which is averaged out in the structure that is given."]}, "run_times": {"this_property": ["r²SCAN single point (8 atoms, 392 k-points, spin-polarised): 15 s on 4 vCPUs (Intel Xeon).", "NumPy and SciPy, dipolar sum over the spin density: 3 s on 4 vCPUs (Intel Xeon).", "r²SCAN single point with force-theorem magnetic anisotropy, continued from the converged state, 3 runs (8 atoms, 392 k-points, spin-polarised): from 40 s to 5.6 min (10,584-point k-mesh for the non-self-consistent bands) on 4 vCPUs (Intel Xeon), summing to 8.9 min.", "Together these used 37 vCPU-minutes."]}}